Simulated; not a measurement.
{"formula": "CdBr2", "space_group": "P6_3mc", "property": "effective masses", "method": {"name": "r²SCAN+rVV10 without spin–orbit coupling or phonons, as the bare bands' conductivity masses, averaged over each edge's carriers at 300 K", "program": "The DFT code and BoltzTraP2 26.3.1", "known_error": "In our tests against HSE06 with spin–orbit coupling, r²SCAN's mean masses were 8% off for the electrons of 12 semiconductors and 13% off for the holes of nine, which were mostly too light."}, "notes": ["A carrier's mass is the harmonic mean over directions.", "The distance to the next band is the least at one k-point, among the states within 0.1 eV of the edge.", "Coordinates of k are in the reciprocal axes of the conventional cell.", "The remaining notes are on the crystal's structure and ground state.", "The gap of a halide in r²SCAN+rVV10 is typically 25 to 35% too narrow, by our tests."], "values": {"electron_mass_mₑ": 0.29, "electron_masses_by_direction_mₑ": {"in the ab plane": 0.28, "along c": 0.31}, "electron_density_of_states_mass_mₑ": 0.29, "effective_density_of_conduction_states_at_300_K_per_cm3": 3.8e+18, "conduction_bottom_at": "Γ", "distance_to_the_next_conduction_band_eV": 1.04, "hole_mass_mₑ": 2.9, "hole_masses_by_direction_mₑ": {"in the ab plane": 3.1, "along c": 2.6}, "hole_density_of_states_mass_mₑ": 11, "effective_density_of_valence_states_at_300_K_per_cm3": 9.3e+20, "valence_top_at": "near k = (0.09, 0, 0)", "distance_to_the_next_valence_band_eV": 0.0}, "structure": {"cell": {"a": 3.98, "c": 12.567}, "sites": [["Cd", "2b", "1/3", "2/3", 0], ["Br", "2a", 0, 0, 0.1246], ["Br", "2b", "1/3", "2/3", 0.3753]], "relaxed_in": "r²SCAN+rVV10", "starting_structure": "a calculated one from the Materials Project"}, "ground_state": {"method": "r²SCAN+rVV10", "program": "dft", "energy_above_hull_meV_per_atom": 0, "magnetic_order": "none"}, "notes_on_the_results": {"notes": ["The valence band comes within 0.02 eV of its top at Γ too."]}, "run_times": {"this_property": ["r²SCAN+rVV10 single point with band energies, 3 runs (6 atoms, 72 k-points): from 6 s (bands at 1 k-point) to 10 s (bands at 48 k-points) on 4 vCPUs (AMD EPYC), summing to 25 s.", "r²SCAN+rVV10 single point with band energies, 4 runs (6 atoms, 72 k-points): from 9 s (bands at 248 k-points) to 12 s (bands at 320 k-points) on 16 vCPUs (AMD EPYC), summing to 41 s.", "BoltzTraP2, band interpolation and Boltzmann transport (6 atoms, 8 bands, 513 irreducible k-points): 40 s on 4 vCPUs (Intel Xeon).", "Together these used 15 vCPU-minutes."]}}